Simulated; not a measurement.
{"formula": "Li6NBr3", "space_group": "Fm-3m", "property": "elastic stiffness", "method": {"name": "r²SCAN, from the stresses under small strains with the atoms relaxed, at 0 K", "program": "dft", "known_error": "In our tests of r²SCAN on semiconductors and insulators without moments, the bulk modulus was typically 6% from the measured one (167 crystals), and the shear modulus 4%, mostly too high (57)."}, "notes": ["The remaining notes are on the crystal's structure and ground state.", "A real form can lie above another if it is made at high pressure or temperature. DFT can also misrank two forms, as r²SCAN puts rutile above anatase, and hcp Co above bcc.", "The gap in r²SCAN is typically 20 to 30% too narrow, by our tests."], "caution": "Some of these results are doubtful; see the notes after them.", "values": {"bulk_modulus_GPa": null, "shear_modulus_GPa": null, "young_modulus_GPa": null, "poisson_ratio": null, "elastically_stable": null, "elastic_constants_GPa": null, "density_g_per_cm3": 2.73}, "structure": {"cell": {"a": 8.961}, "sites": [["Li", "24e", 0.2112, 0, 0], ["N", "4a", 0, 0, 0], ["Br", "4b", 0.5, 0.5, 0.5], ["Br", "8c", 0.25, 0.25, 0.25]], "relaxed_in": "r²SCAN", "starting_structure": "a calculated one from the Materials Project"}, "ground_state": {"method": "r²SCAN", "program": "dft", "energy_above_hull_meV_per_atom": 60, "magnetic_order": "none"}, "notes_on_the_results": {"notes": ["Two cells with opposite strains lie on average 0.04 meV per atom lower than they would if their stress were linear in the strain, so the stresses give no reliable elastic constants. That happens where the structure is a shallow saddle at 0 K, so that a small strain of either sign tips its atoms off their places.", "A linear fit to the stresses all the same gives, in GPa, C₁₁ = 47.0, C₁₂ = 14.5, C₄₄ = −11.8 (atoms relaxed under strains of about 1%). By those the crystal would be mechanically unstable, but such a fit can't show that it is. These numbers may be far off, and don't count as results.", "The remaining notes are on the crystal's structure and ground state.", "Another structure of this formula, one from the Materials Project in space group Ibca, lies 52 meV per atom below the crystal."]}, "run_times": {"this_property": ["r²SCAN relaxation in a fixed cell for the elastic constants, 3 runs (10 atoms, 5×5×5 k-mesh): from 5 s (1 step) to 14 s (5 steps) on 4 vCPUs (AMD EPYC), summing to 31 s."]}}